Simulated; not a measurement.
{"formula": "HgO", "space_group": "P3_221", "property": "Bader charges", "method": {"name": "r²SCAN+rVV10, with Bader's analysis of the density", "program": "our DFT code", "known_error": "In our tests on over 100 crystals, our DFT code's and VASP's mean charges of an element differed by 0.01 e in the median, and by about 0.3 e at most, in perchlorates, where our DFT code's match a calculation with all the electrons."}, "notes": ["A Bader charge is not an oxidation state: in a salt it's usually smaller, and in an alloy it also counts how the atoms share the space.", "Our own script averages the atoms' charges, and gives any maximum of the density on a bond between two like atoms of a non-metal or metalloid to those atoms.", "The values leave out spin–orbit coupling.", "The remaining notes are on the crystal's structure and ground state.", "The gap in r²SCAN+rVV10 is typically 20 to 30% too narrow, by our tests."], "structure": {"cell": {"a": 3.567, "c": 8.732}, "sites": [["Hg", "3a", 0.2426, 0, "2/3"], ["O", "3b", 0.537, 0, "1/6"]], "relaxed_in": "r²SCAN+rVV10", "starting_structure": "a calculated one from the Materials Project"}, "values": {"mean_charges_e": {"Hg": 0.97, "O": -0.97}, "mean_basin_volumes_Å3": {"Hg": 19.8, "O": 12.2}}, "ground_state": {"method": "r²SCAN+rVV10", "program": "our DFT code", "energy_above_hull_meV_per_atom": 0, "magnetic_order": "none"}, "run_times": {"this_property": ["Our DFT code, r²SCAN+rVV10 single point with Bader charges (6 atoms, 540 k-points): 13 s on 4 vCPUs (Intel Xeon)."]}}